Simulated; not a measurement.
{"formula": "Y4GaSbN", "space_group": "Cmcm", "property": "relaxed structure and formation energy", "method": {"name": "r²SCAN", "program": "dft", "known_error": "On compounds other than oxides and halides in our tests, it missed measured formation enthalpies by 0.06 eV per atom and volumes by 1.6% on average. Its competing phases and elements may have used any of our builds. Put on one zero, their energies agreed within 0.13 meV per atom in nine of ten, but about one magnetic run in fifty ended in another state."}, "notes": ["The values with spin–orbit coupling rest on a further run, with no atom moved and the spins started along c. All the others leave it out.", "The hull is built from a list of measured and predicted phases of these elements, in the same method. Most of those were relaxed by a learned potential and then loosely by DFT, which in a few left the potential's cell as it was.", "In our tests the cohesive energies of 22 transition metals missed by 0.4 eV per atom on average, and a compound carries its elements' errors in proportion.", "The states at the Fermi level are averaged over about 0.1 eV.", "A label such as Y1 counts that element's sites, in the structure's order.", "Our list of phases has no other structure of this formula, so none was compared."], "caution": "Some of these results are doubtful; see the notes after them.", "values": {"formation_energy_eV_per_atom": -1.135, "energy_above_hull_meV_per_atom": 85, "cohesive_energy_eV_per_atom": 4.94, "band_gap_eV": 0.0, "states_at_fermi_level_per_eV_per_atom": 0.57, "unenhanced_sommerfeld_coefficient_mJ_per_K2_per_mol_of_atoms": 1.34, "density_g_per_cm3": 5.54, "volume_Å3_per_atom": 24.05, "magnetic_order": "ferromagnetic", "kind_of_order_is_decided_in_this_method": false, "net_moment_μB_per_formula_unit": 0.6, "formation_energy_with_spin_orbit_eV_per_atom": -1.135, "band_gap_with_spin_orbit_eV": 0.0, "states_at_fermi_level_with_spin_orbit_per_eV_per_atom": 0.57, "dimensions_of_bonding": 3, "is_polar": false, "nearest_neighbours_Å": {"Y–N": 2.32, "Y–Ga": 3.05, "Y–Sb": 3.08}, "neighbours": {"Y1": "1 N at 2.59 Å, 3 Ga (1 at 3.05 and 2 at 3.32 Å), 2 Sb at 3.30 Å and 4 Y at 3.53 Å", "Y2": "1 N at 2.60 Å, 3 Sb (1 at 3.08 and 2 at 3.29 Å), 2 Ga at 3.29 Å and 4 Y at 3.43 Å", "Y3": "2 N at 2.32 Å (180° apart), 2 Ga at 3.15 Å, 2 Sb at 3.22 Å and 8 Y at 3.27 to 3.53 Å", "Ga": "9 Y at 3.05 to 3.32 Å", "Sb": "9 Y at 3.08 to 3.30 Å", "N": "6 Y (4 at 2.32, 1 at 2.59 and 1 at 2.60 Å) [NY₆ octahedron, uneven bonds]"}, "lowest_mixture_of_other_formulas": [{"formula": "Y5GaSb2", "space_group": "Pnma", "share_of_atoms": 0.381, "formation_energy_eV_per_atom": -0.957, "structure_is_by_analogy": true}, {"formula": "YN", "space_group": "Fm-3m", "share_of_atoms": 0.286, "formation_energy_eV_per_atom": -1.959, "structure_is_from": "the Materials Project"}, {"formula": "Y5Ga2Sb2", "space_group": "Cmce", "share_of_atoms": 0.214, "formation_energy_eV_per_atom": -1.015, "structure_is_from": "Alexandria"}, {"formula": "Y3Ga2", "space_group": "I4/mcm", "share_of_atoms": 0.119, "formation_energy_eV_per_atom": -0.653, "structure_is_from": "the Materials Project"}], "energy_above_that_mixture_meV_per_atom": 85}, "structure": {"cell": {"a": 6.542, "b": 15.686, "c": 6.561}, "sites": [["Y", "4c", 0, 0.0802, 0.25], ["Y", "4c", 0, 0.411, 0.25], ["Y", "8d", 0.25, 0.25, 0], ["Ga", "4c", 0, 0.8861, 0.25], ["Sb", "4c", 0, 0.6073, 0.25], ["N", "4c", 0, 0.2451, 0.25]], "relaxed_in": "r²SCAN", "before_relaxation": {"source": "a calculated one from the Alexandria database", "space_group": "Cmcm", "cell": {"a": 6.582, "b": 15.7, "c": 6.591}, "sites": [["Y", "4c", 0, 0.0812, 0.25], ["Y", "4c", 0, 0.4102, 0.25], ["Y", "8d", 0.25, 0.25, 0], ["Ga", "4c", 0, 0.886, 0.25], ["Sb", "4c", 0, 0.6068, 0.25], ["N", "4c", 0, 0.2469, 0.25]]}}, "notes_on_the_results": {"notes": ["DFT reaches this structure both by itself and after a learned potential has taken the relaxation's first steps. No distortion of lower symmetry was looked for, except any that an order of spins or orbitals brings, so the crystal may be unstable against one.", "The formation energy is relative to hcp Y (ferromagnetic in r²SCAN, unlike the real metal; the moments lower that metal by about 40 meV per Y atom), α-Ga, rhombohedral Sb and N₂ molecules.", "The magnetic order is undecided, since the lowest states are too close to rank with confidence. DFT often gives a metal weak moments that the real one lacks, so this one's may not be real."]}, "run_times": {"relaxation_and_ground_state": ["The learned potential PET-MAD, first guess at the structure, which DFT may not use (14 atoms): 11 s on 4 vCPUs (AMD EPYC).", "r²SCAN single point, 3 runs (14 atoms): from 11 s (120 k-points, light settings) to 21 s (36 k-points, spin-polarised) on 4 vCPUs (AMD EPYC), summing to 52 s.", "r²SCAN single point, 10 runs: from 12 s (14 atoms, 120 k-points, spin-polarised, light settings) to 85 s (28 atoms, 72 k-points, spin-polarised, light settings) on 16 vCPUs, summing to 5.3 min.", "r²SCAN relaxation, 3 runs (14 atoms): from 10 s (48 k-points, spin-polarised, 4 steps) to 23 s (120 k-points, spin-polarised, 7 steps) on 16 vCPUs, summing to 48 s.", "r²SCAN single point with band energies (14 atoms, 288 k-points, bands at 133 k-points, spin-polarised): 45 s on 16 vCPUs (Intel Xeon).", "r²SCAN single point with density of states (14 atoms, 75 k-points, 600-point k-mesh for the density of states, spin-polarised): 25 s on 16 vCPUs (AMD EPYC).", "r²SCAN+SOC single point with density of states (14 atoms, 75 k-points, 600-point k-mesh for the density of states): 82 s on 16 vCPUs (AMD EPYC).", "Together these used 2.4 vCPU-hours."]}}